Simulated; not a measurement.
{"formula": "Mg3Al2Si3O12", "space_group": "Ia-3d", "property": "point defect", "of": {"defect": "O vacancy"}, "method": {"name": "HSE06 supercell at one k-point, with the atoms held where r²SCAN left them after a search in PBEsol, and corrected for its size", "program": "VASP 6.6.1, with our DFT code for the band gap and the permittivities, and pydefect 0.10.1 for the correction", "known_error": "Seven anion vacancies' levels were 0.5 eV from measured ones on average."}, "notes": ["Charges from +2 to 0 were calculated, in a supercell of 80 atoms whose images lie 9.9 Å apart. There, at one mean-value k-point, away from Γ, VASP relaxed seven defect structures with PBEsol, and then, with r²SCAN, the best at each charge that the defect held. A relaxation stops, often at its first step in the second functional, once it is predicted to gain under 4 meV more in the first or 8 meV in the second, and that gain is counted. One that runs out of steps may have up to 50 meV left. The size correction (after Kumagai and Oba) uses a static permittivity of 13.1.", "The remaining notes are on the crystal's structure and ground state.", "The gap in r²SCAN is typically 20 to 30% too narrow, by our tests."], "caution": "Some of these results are doubtful; see the notes after them.", "values": {"host_band_gap_eV": 7.05, "stable_charges": [2, 0], "further_charges_may_be_stable": true, "transition_levels": [{"charges": "+2/0", "above_valence_band_eV": 3.9, "below_conduction_band_eV": 3.16}]}, "structure": {"cell": {"a": 11.449}, "sites": [["Mg", "24c", 0.125, 0, 0.25], ["Al", "16a", 0, 0, 0], ["Si", "24d", 0.375, 0, 0.25], ["O", "96h", 0.033, 0.5506, 0.3467]], "relaxed_in": "r²SCAN", "starting_structure": "a measured one from the Crystallography Open Database"}, "ground_state": {"method": "r²SCAN", "program": "our DFT code", "energy_above_hull_meV_per_atom": 17, "magnetic_order": "none"}, "notes_on_the_results": {"notes": ["VASP then ran HSE06 on three of the defect's structures and on the perfect cell, with the atoms held. Those are the states that were stable in r²SCAN or might become so, and the hybrid hasn't tested any other charge. The valence-band top is the perfect cell's highest level, moved by r²SCAN's step from its k-point to the true top, and the gap of 7.1 eV is HSE06's by our DFT code.", "As the Fermi level rises through the gap, the defect's charge goes from +2 to 0. (+2/0) lies 3.90 eV above the valence-band top and 3.16 eV below the conduction-band bottom. It takes more than one electron at once (negative U), and there the charge +1 lies 0.36 eV higher. No negative state was found to be stable in the gap.", "Counting from the valence-band top, the study from r²SCAN's energies, in the same gap, has (+2/0) at 3.88 eV.", "At a charge of +2, its nearest Si (at first 1.63 Å away) moves about 0.75 Å outwards, and its nearest Al (at first 1.89 Å away) moves about 0.2 Å outwards. At a charge of 0, its nearest Si (at first 1.63 Å away) moves about 0.2 Å inwards, and its nearest Al (at first 1.89 Å away) moves about 0.05 Å inwards.", "No run was made at a negative charge, since the search stops where PBEsol shows no level of the defect's own for more electrons, so such a state isn't ruled out.", "HSE06 often makes so wide a gap too narrow, by a few tenths of an eV or, in the widest, by over 2 eV, so levels may lie further from one edge or both than is given, and one just inside the true gap may be missed."]}, "run_times": {"this_property": ["Our DFT code, r²SCAN single point (80 atoms, 3×3×3 k-mesh): 8 s on 16 vCPUs (AMD EPYC).", "Our DFT code, HSE06 single point (80 atoms, 2×2×2 k-mesh): 2.9 min on 16 vCPUs (AMD EPYC).", "Our DFT code, r²SCAN single point with band energies (80 atoms, 3×3×3 k-mesh, bands at 4 k-points): 12 s on 16 vCPUs (AMD EPYC).", "Our DFT code, r²SCAN DFPT Γ-point phonons, permittivity and Born charges with their ground state (80 atoms, 3×3×3 k-mesh, further k-points of its own for the field's response): 2.5 min on 16 vCPUs (AMD EPYC).", "pydefect, finite-size charge corrections, 8 runs: 2 to 3 s each on 4 vCPUs (AMD EPYC), summing to 21 s.", "Its runs, timed or not, include those on the perfect crystal, and the semilocal search for the defect's structures."]}}